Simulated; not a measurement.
{"formula": "C2H10N2Nd2O16S4", "space_group": "P-1", "property": "refractive index and optical absorption", "method": {"name": "r²SCAN+rVV10 by independent particles, moved to HSE06's gap, without excitons, local fields, phonons or spin–orbit coupling", "program": "our DFT code"}, "notes": ["Local fields would lower the index and the absorption most for light polarised perpendicular to its layers. In our tests on four layered semiconductors, that index less the one within the layers was 0.2 to 0.6 too high, so a large birefringence may be half the real one, and a small one many times too small or of the wrong sign. The 4f electrons of Nd are held in the core, so every transition from or to them is missing, and the real crystal can absorb light below these onsets.", "The onsets share the error of HSE06's gap. In our tests on 19 crystals other than halides to which it gave over 6 eV, HSE06 missed the measured gap, mostly an edge of absorption, by 0.65 eV on average, and was usually too narrow.", "Coordinates of k are in the reciprocal axes of the conventional cell.", "The remaining notes are on the crystal's structure and ground state.", "Nd is calculated as trivalent, with its 4f electrons held in the core, so their moment and levels are left out. Its PAW file is pslibrary's, regenerated with an added f projector that was set by agreement with VASP.", "The gap in r²SCAN+rVV10 is usually too narrow, but the 4f levels that are left out, above all Pr's and Tb's, can really lie inside a wide gap, and make the real one narrower still."], "values": {"refractive_index_at_long_wavelengths": 1.65, "electronic_permittivity": 2.72, "refractive_index_at_589_nm": 1.66, "refractive_index_at_589_nm_by_polarisation": {"perpendicular to the ac plane": 1.64, "at 33° from c": 1.66, "at 40° from a": 1.69}, "birefringence_at_long_wavelengths": 0.044, "birefringence_at_589_nm": 0.046, "abbe_number": 74, "onset_of_direct_absorption_at_1_per_μm_eV": 7.81, "onset_above_band_gap_eV": 0.15, "onset_of_direct_absorption_at_10_per_μm_eV": 7.94, "direct_absorption_at_589_nm_per_μm": 0, "efficiency_of_an_ideal_solar_cell_0.5_μm_thick_by_direct_absorption_percent": 0.0}, "structure": {"cell": {"a": 5.447, "b": 7.15, "c": 9.681, "alpha": 86.56, "beta": 82.7, "gamma": 80.14}, "sites": [["N", "2i", 0.2188, 0.2656, 0.0085], ["H", "2i", 0.0656, 0.4386, 0.8482], ["H", "2i", 0.0882, 0.1758, 0.0243], ["H", "2i", 0.2624, 0.5414, 0.9429], ["H", "2i", 0.2913, 0.276, 0.1009], ["H", "2i", 0.365, 0.2077, 0.9379], ["Nd", "2i", 0.2062, 0.2214, 0.4597], ["C", "2i", 0.1133, 0.456, 0.952], ["S", "2i", 0.2917, 0.8399, 0.7452], ["S", "2i", 0.2989, 0.7143, 0.3343], ["O", "2i", 0.1006, 0.7381, 0.7034], ["O", "2i", 0.1251, 0.5751, 0.386], ["O", "2i", 0.1547, 0.8974, 0.3935], ["O", "2i", 0.202, 0.9359, 0.8742], ["O", "2i", 0.3391, 0.7303, 0.1839], ["O", "2i", 0.3695, 0.9731, 0.6283], ["O", "2i", 0.4661, 0.3418, 0.6029], ["O", "2i", 0.4707, 0.2968, 0.2418]], "relaxed_in": "r²SCAN+rVV10", "starting_structure": "a measured one from the Crystallography Open Database"}, "ground_state": {"method": "r²SCAN+rVV10", "program": "our DFT code", "energy_above_hull_meV_per_atom": 50, "magnetic_order_without_4f_moments": "none"}, "notes_on_the_results": {"notes": ["Every transition is moved up by 1.26 eV, which makes the least direct gap 7.70 eV, as in HSE06. The band gap in HSE06 is 7.66 eV, and without phonons nothing is absorbed between the two.", "The transition across r²SCAN+rVV10's least direct gap, at the zone-boundary point k = (0, 0, 0.5), is forbidden or nearly so: its Kane energy 2|p|²/m is under 0.01 eV. The first transition at that point whose mean Kane energy is 1 eV or more lies 1.27 eV higher.", "Some polarisation reaches 1 per μm at 7.78 eV, and at 7.92 eV all of them do, a spread of 0.14 eV. The first polarisation lies at 29° from a and the last at 46° from b, 82° apart.", "Up to 15 eV, the mean ε₂, smoothed, has peaks of 0.98 at 8.1 eV, 2.0 at 9.3 eV, 3.3 at 11.7 eV and 3.0 at 14.5 eV."], "on_the_method": {"known_error": "We have no test with 4f electrons held in the core, and in our tests on 54 other crystals with direct gaps over 1.2 eV, it missed the refractive index measured below the gap by 3% on average."}}, "run_times": {"this_property": ["Our DFT code, HSE06 single point with band energies (36 atoms, 18 k-points, bands at 7 k-points): 3.4 min on 16 vCPUs (AMD EPYC).", "Our DFT code, r²SCAN+rVV10 single point with independent-particle optics, 2 runs (36 atoms, 48 k-points): 28 s (1 k-point for the optics, 74 empty bands) and 4.5 min (104 empty bands) on 16 vCPUs (AMD EPYC).", "Together these used 2.2 vCPU-hours."]}}